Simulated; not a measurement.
{"formula": "EuMgRuH6", "space_group": "F-43m", "property": "orbital make-up of the electronic states", "method": {"name": "r²SCAN, with Löwdin's projections of the states", "program": "our DFT code", "known_error": "In our tests on 61 crystals, our DFT code and VASP agreed within 0.05 eV on a centre and 1 point on a share nine times in ten, but another choice of orbitals often changes a share by 10 to 60% of itself, and typically moves a centre by 0.1 eV, or by 0.3 for an early metal's d and 0.7 for a metal's p."}, "notes": ["Our DFT code projects the states on free atoms' orbitals, made orthogonal by Löwdin's method, and our own script averages over energy, so counts and shares are approximate.", "A shell's centre is the mean energy of the middle 80% of its filled states, over all its element's atoms, and its marks are the means around their 10% and 90% points. Its count includes its share of the bonds, so a formally empty shell has one too.", "Energies are from the valence-band top, and states are counted down to −12 eV, or −17 for Eu 5d. A shell may have gaps between its marks, so its centre is a mean and needn't be a level. Weight in a distant band can pull a mark far out, and the centre too.", "The shares of the highest filled and the lowest empty state are means over any states that are degenerate with them. Those within 0.3 eV can differ, since a flatter band nearby can outweigh that state.", "The rest of the states lies in shells that aren't named, such as most elements' outer s, or in no orbital, as between the atoms. Most metals' empty p shells aren't projected on, so their neighbours' counts and shares take in part of that weight.", "The d shell of Eu is wide enough to take in part of the neighbours' states, so its weight in the filled states can be too high.", "These states are calculated without spin–orbit coupling, which would split Eu 4f.", "The remaining notes are on the crystal's structure and ground state.", "r²SCAN can make the volume of a compound of divalent Eu 5% too small.", "r²SCAN puts europium's filled 4f states too high, so the real gap may be much wider than r²SCAN's.", "r²SCAN can choose the wrong magnetic order, or give one to a crystal that really has none."], "values": {"filled_shells": {"Eu 5d": {"electrons_per_atom": 1.8, "centre_eV": -5.32, "lower_mark_eV": -7.4, "upper_mark_eV": -2.9}, "Eu 4f": {"electrons_per_atom": 6.9, "centre_eV": -0.09, "lower_mark_eV": -0.2, "upper_mark_eV": 0.0}, "Ru 4d": {"electrons_per_atom": 7.6, "centre_eV": -3.85, "lower_mark_eV": -6.9, "upper_mark_eV": -2.8}, "H 1s": {"electrons_per_atom": 1.2, "centre_eV": -5.71, "lower_mark_eV": -7.9, "upper_mark_eV": -4.0}}, "shares_within_0.3_eV_of_the_valence_band_top_percent": {"Eu 4f": 97, "Ru 4d": 1, "Eu 5d": 1, "the rest": 1}, "shares_within_0.3_eV_of_the_conduction_band_bottom_percent": {"Ru 4d": 38, "Eu 5d": 25, "Eu 4f": 16, "H 1s": 14, "the rest": 7}, "shares_of_the_highest_filled_state_percent": {"Eu 4f": 97, "Ru 4d": 2, "the rest": 1}, "shares_of_the_lowest_empty_state_percent": {"Eu 4f": 37, "Ru 4d": 30, "Eu 5d": 18, "H 1s": 10, "the rest": 4}, "other_spins_edge_below_the_valence_band_top_eV": 2.76, "other_spins_edge_above_the_conduction_band_bottom_eV": 0.09, "top_and_bottom_have_opposite_spins": false}, "structure": {"cell": {"a": 7.071}, "sites": [["Eu", "4a", 0, 0, 0], ["Mg", "4b", 0.5, 0.5, 0.5], ["Ru", "4c", 0.25, 0.25, 0.25], ["H", "24g", 0.0093, 0.25, 0.25]], "relaxed_in": "r²SCAN", "starting_structure": "a calculated one, made by putting other elements into a structure from the Materials Project or the Crystallography Open Database and relaxing it with the learned potential PET-OMat"}, "ground_state": {"method": "r²SCAN", "program": "our DFT code", "energy_above_hull_meV_per_atom": 39, "magnetic_order": "ferromagnetic"}, "run_times": {"this_property": ["Our DFT code, r²SCAN single point with density of states (9 atoms, 7×7×7 k-mesh, 14×14×14 k-mesh for the density of states, spin-polarised): 7 s on 16 vCPUs (AMD EPYC)."]}}